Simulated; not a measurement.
{"material": "amorphous SiO₂/largely crystalline HfO₂ with an oxide layer of 50% Gd and 50% La", "family": "dipole layers between amorphous silica and largely crystalline hafnia", "design": {"dopant": "La", "codopant": "Gd", "share": 50}, "added_cations_1e14_per_cm2": {"Gd": 3.63, "La": 3.63}, "method": "Learned potentials made this structure. NEP89 quenched the two films, and PET-MAD relaxed them, and then, with every mass set to 25 u, melted the middle of the stack at 5000 K, held it at 3200 K for 4.5 ps, cooled it to 1400 K in 9 ps and then to 100 K, and relaxed it. r²SCAN in VASP at 420 eV (PAW, Γ point, dipole correction) then relaxed it for up to 12 steps, towards 0.12 eV/Å. Atoms tagged 0 stayed where the potentials put them, and those tagged 2 moved as one body. A threshold shift is the vacuum step of a blank, which is the same stack with a layer of HfO₂, less this stack's. The learned potential is poor for open 4f shells, so it melted Y in place of Gd, and only the DFT relaxation tells the two apart. There Gd is trivalent, with its 4f electrons held in the core, so their levels are left out of the gap. Our DFT code has no PAW file of Eu, Gd or Yb with 4f in the core, so VASP calculated these cells. The undoped ones are our DFT code's.", "check_against_measurements": "This method missed its check: for six elements, differences between mean shifts were 0.32 V off, where 0.25 was allowed and predicting no change gives 0.44. That supports a large change's direction, and not its size. The other quantities are unchecked. Measured with Gd alone, in other stacks: about −0.35 V from a cap of unknown dose, though +0.11 V without the gate's silicon overlayer (Caraveo-Frescas et al., Applied Physics Letters, 2012).", "limits": "There is no silicon channel, gate metal or fixed charge, and the layer was put at the interface by hand. The potentials have no explicit long-range electrostatics. PET-MAD's energies favour large dipoles more than r²SCAN's do, so it probably exaggerates differences between layers. The slab's free faces can set its gap. The melt's height is fixed by an assumed volume for each oxide, which the added thickness mostly repeats.", "note": "This is one small glass. Its step scatters from glass to glass by 0.6 to 1.2 V, depending on the layer, so only the mean of many is a prediction. A state's shares are of its weight inside VASP's PAW spheres, and another division would give other shares.", "zero_of_the_shifts": "The blank only adds HfO₂ to HfO₂, which should shift nothing, yet its vacuum step lies 0.26 ± 0.05 V from that of the stack with no layer, for an unknown cause. So the zero of these shifts is unsure by about that much, and those from the blank were mostly more negative than the measured ones.", "threshold_shift_of_all_cells_V": {"mean": -0.617, "standard_error": 0.077, "cells": 128, "mean_from_the_stack_with_no_layer": -0.352}, "r2SCAN": {"vacuum_step_hafnia_less_silica_eV": -0.176, "slab_gap_eV": 3.774, "highest_filled_state_shares": {"Si": 0.0, "O": 0.89, "Hf": 0.09, "La": 0.0, "Gd": 0.01}, "lowest_empty_state_shares": {"Si": 0.2, "O": 0.33, "Hf": 0.0, "La": 0.46, "Gd": 0.01}, "threshold_shift_V": -1.607, "largest_force_left_eV_per_angstrom": 0.241, "dopants": {"Gd": {"effective_coordination_number": 5.43, "oxygen_bond_angstrom": 2.286, "share_of_its_oxygens_on_Si": 0.45, "share_of_its_oxygens_on_Hf": 0.5}, "La": {"effective_coordination_number": 4.67, "oxygen_bond_angstrom": 2.383, "share_of_its_oxygens_on_Si": 0.63, "share_of_its_oxygens_on_Hf": 0.37}}, "Si_O_Si_bridges": 40, "oxygens_on_one_Si": 16, "O_O_bonds": 0}, "structure_from_the_learned_potentials": {"cell_angstrom": [10.5, 10.5, 30.0], "elements": "Si Si Si O O Si O Si O O O O O Si O Si O Si O O O Si O O Si O O O O O Si Si Si O Si Si O Si O O O O Si O Si O O O O O Si Si O O O Si Si O O O Si O O Si O O O O O O O O O O Hf O Hf Hf Hf O O Hf O O O O O O Hf Hf O Hf Hf O O Hf Hf O O Hf Hf Hf O O O Hf O Hf O Hf Hf O O O O O Hf O O Hf O O O O O O O O O O Hf O O O O O Hf O O Hf O O O Hf La O La La O O Gd O O Gd O O La O O O O Gd O Gd", "tags": "01111111100001010101110111110010001100111110011111000000000100001001011121112222112112211221212212122121211122121112112211112121121122212122222111111111111111111111", "positions_angstrom": [[6.223, 4.49, 6.805], [6.448, 4.415, 9.895], [8.599, 2.808, 11.154], [4.313, 1.123, 10.677], [0.351, 7.688, 11.505], [1.731, 3.684, 11.175], [0.936, 4.598, 10.027], [1.979, 4.056, 16.562], [2.782, 3.967, 17.976], [4.187, 0.811, 6.154], [7.568, 8.087, 6.256], [6.368, 3.982, 8.333], [7.666, 4.291, 6.057], [3.812, 6.172, 15.637], [9.73, 7.758, 7.737], [5.633, 1.794, 13.878], [4.166, 2.169, 8.349], [8.231, 0.788, 14.73], [9.373, 4.705, 7.992], [7.622, 1.463, 11.207], [4.337, 6.09, 17.134], [1.338, 0.659, 11.839], [4.89, 8.663, 6.61], [6.078, 5.914, 10.234], [7.172, 0.182, 12.092], [7.862, 4.301, 10.809], [7.039, 6.897, 13.029], [6.84, 9.474, 10.947], [3.679, 10.112, 8.448], [10.27, 10.38, 7.465], [6.934, 9.509, 9.261], [9.988, 9.17, 8.479], [6.169, 7.696, 7.065], [6.127, 0.39, 8.63], [6.34, 6.951, 14.482], [4.452, 2.66, 11.285], [9.416, 6.224, 5.708], [9.2, 7.764, 6.202], [9.493, 2.826, 9.827], [3.321, 3.736, 10.909], [2.865, 7.471, 15.295], [1.435, 2.08, 11.026], [0.903, 9.034, 10.81], [8.571, 9.499, 9.156], [10.389, 3.931, 9.004], [5.019, 5.958, 14.556], [5.737, 3.166, 10.544], [5.804, 8.398, 14.962], [9.361, 2.864, 12.515], [8.214, 10.383, 13.328], [9.216, 4.729, 6.361], [3.746, 9.859, 6.828], [6.428, 7.874, 8.689], [5.076, 3.48, 6.2], [2.205, 9.547, 6.287], [0.645, 10.102, 6.132], [0.906, 2.618, 6.462], [0.977, 9.071, 9.099], [0.717, 1.18, 5.66], [7.459, 6.568, 15.618], [3.995, 2.358, 6.728], [5.842, 6.102, 6.767], [2.51, 2.918, 6.336], [4.596, 0.791, 9.111], [1.59, 1.011, 13.367], [0.59, 2.769, 8.082], [10.373, 3.712, 5.785], [10.485, 10.368, 11.268], [10.183, 8.895, 5.436], [8.748, 6.494, 18.129], [4.767, 2.733, 12.882], [1.428, 4.321, 12.612], [9.696, 4.733, 22.741], [10.262, 9.64, 18.066], [7.736, 4.794, 18.837], [2.705, 4.941, 15.388], [0.947, 0.598, 23.034], [6.196, 8.506, 24.131], [2.692, 3.26, 24.134], [6.196, 9.98, 22.742], [4.211, 3.354, 20.305], [9.604, 2.648, 20.533], [6.195, 2.007, 22.549], [0.827, 0.8, 20.931], [2.631, 1.092, 18.651], [4.444, 1.963, 24.506], [0.946, 1.968, 24.506], [4.382, 0.753, 20.824], [5.929, 2.251, 20.271], [9.696, 3.262, 24.134], [2.697, 9.983, 22.748], [9.612, 7.016, 20.177], [6.193, 3.258, 24.133], [0.674, 6.966, 18.819], [0.946, 7.216, 24.507], [9.699, 8.51, 24.135], [4.22, 10.226, 18.79], [2.696, 2.01, 22.548], [2.801, 6.014, 19.457], [4.446, 0.596, 23.033], [4.443, 5.844, 23.027], [9.73, 10.156, 19.956], [6.199, 7.256, 22.544], [2.801, 8.798, 19.022], [7.942, 1.963, 24.505], [2.138, 7.633, 20.456], [4.724, 9.75, 16.96], [2.601, 1.976, 20.419], [7.947, 7.213, 24.5], [0.945, 5.849, 23.031], [6.359, 7.426, 20.478], [0.942, 4.41, 24.56], [9.816, 1.588, 18.894], [4.763, 6.184, 20.863], [5.631, 8.872, 19.369], [4.444, 4.404, 24.555], [9.227, 5.686, 16.215], [9.665, 4.566, 19.572], [9.702, 2.012, 22.55], [2.696, 8.508, 24.133], [0.418, 8.637, 20.686], [7.662, 3.321, 20.365], [7.904, 6.055, 20.87], [8.252, 0.821, 20.895], [7.944, 4.406, 24.556], [10.06, 4.881, 14.561], [9.698, 9.983, 22.747], [6.259, 6.248, 18.817], [5.931, 1.091, 18.639], [6.195, 4.73, 22.741], [1.155, 4.928, 19.128], [8.307, 8.574, 20.052], [4.447, 7.211, 24.5], [2.694, 7.26, 22.547], [9.706, 7.262, 22.548], [9.664, 1.319, 15.208], [7.944, 5.845, 23.029], [0.839, 6.017, 21.01], [2.693, 4.732, 22.745], [7.946, 0.594, 23.034], [4.448, 9.653, 24.558], [7.944, 9.655, 24.559], [0.948, 9.658, 24.564], [4.501, 5.12, 18.982], [6.79, 8.6, 17.142], [4.891, 1.637, 15.286], [0.988, 6.425, 13.737], [3.696, 9.878, 14.939], [1.874, 10.036, 16.166], [0.615, 4.828, 17.107], [0.352, 2.818, 13.996], [1.545, 2.659, 15.946], [1.154, 3.342, 20.394], [6.538, 2.216, 16.839], [5.782, 0.419, 12.954], [7.195, 2.113, 14.359], [7.895, 6.839, 11.115], [5.951, 3.658, 18.49], [8.134, 3.999, 17.014], [2.26, 9.786, 11.419], [10.426, 7.256, 15.642], [0.616, 0.992, 17.133], [7.506, 0.205, 16.065], [1.246, 8.216, 17.117]]}, "structure_after_r2SCAN": {"cell_angstrom": [10.5, 10.5, 30.0], "elements": "Si Si Si O O Si O Si O O O O O Si O Si O Si O O O Si O O Si O O O O O Si Si Si O Si Si O Si O O O O Si O Si O O O O O Si Si O O O Si Si O O O Si O O Si O O O O O O O O O O Hf O Hf Hf Hf O O Hf O O O O O O Hf Hf O Hf Hf O O Hf Hf O O Hf Hf Hf O O O Hf O Hf O Hf Hf O O O O O Hf O O Hf O O O O O O O O O O Hf O O O O O Hf O O Hf O O O Hf La O La La O O Gd O O Gd O O La O O O O Gd O Gd", "tags": "01111111100001010101110111110010001100111110011111000000000100001001011121112222112112211221212212122121211122121112112211112121121122212122222111111111111111111111", "positions_angstrom": [[6.223, 4.49, 6.805], [6.358, 4.384, 9.89], [8.513, 2.809, 11.113], [4.224, 1.12, 10.655], [0.335, 7.717, 11.486], [1.696, 3.743, 11.175], [0.919, 4.63, 10.004], [1.642, 4.195, 16.556], [2.435, 4.134, 17.968], [4.187, 0.811, 6.154], [7.568, 8.087, 6.256], [6.368, 3.982, 8.333], [7.666, 4.291, 6.057], [3.449, 6.326, 15.594], [9.73, 7.758, 7.737], [5.487, 1.812, 13.814], [4.166, 2.169, 8.349], [8.048, 0.82, 14.717], [9.373, 4.705, 7.992], [7.571, 1.44, 11.127], [3.837, 6.359, 17.136], [1.331, 0.67, 11.844], [4.89, 8.663, 6.61], [5.874, 5.853, 10.223], [7.079, 0.208, 12.063], [7.771, 4.306, 10.775], [6.68, 6.964, 13.01], [6.787, 9.475, 10.926], [3.679, 10.112, 8.448], [10.27, 10.38, 7.465], [6.937, 9.523, 9.258], [9.988, 9.17, 8.479], [6.169, 7.696, 7.065], [6.127, 0.39, 8.63], [6.004, 7.035, 14.476], [4.363, 2.664, 11.238], [9.416, 6.224, 5.708], [9.2, 7.764, 6.202], [9.467, 2.857, 9.828], [3.27, 3.766, 10.825], [2.533, 7.594, 15.094], [1.387, 2.129, 11.092], [0.899, 9.056, 10.802], [8.571, 9.499, 9.156], [10.389, 3.931, 9.004], [4.708, 6.017, 14.6], [5.682, 3.101, 10.508], [5.454, 8.484, 14.921], [9.218, 2.852, 12.496], [8.079, 10.393, 13.32], [9.216, 4.729, 6.361], [3.746, 9.859, 6.828], [6.428, 7.874, 8.689], [5.076, 3.48, 6.2], [2.205, 9.547, 6.287], [0.645, 10.102, 6.132], [0.906, 2.618, 6.462], [0.977, 9.071, 9.099], [0.717, 1.18, 5.66], [7.153, 6.66, 15.573], [3.995, 2.358, 6.728], [5.842, 6.102, 6.767], [2.51, 2.918, 6.336], [4.596, 0.791, 9.111], [1.588, 0.981, 13.384], [0.59, 2.769, 8.082], [10.373, 3.712, 5.785], [10.478, 10.392, 11.256], [10.183, 8.895, 5.436], [8.39, 6.589, 18.034], [4.621, 2.766, 12.833], [1.347, 4.391, 12.588], [9.261, 4.865, 22.64], [9.91, 9.725, 18.03], [7.34, 4.928, 18.767], [2.35, 5.084, 15.376], [0.512, 0.73, 22.933], [5.761, 8.638, 24.03], [2.257, 3.392, 24.032], [5.761, 10.112, 22.641], [3.796, 3.472, 20.232], [9.194, 2.767, 20.448], [5.76, 2.14, 22.448], [0.39, 0.93, 20.836], [2.26, 1.21, 18.597], [4.009, 2.095, 24.405], [0.51, 2.1, 24.405], [3.961, 0.888, 20.754], [5.525, 2.4, 20.226], [9.26, 3.394, 24.033], [2.262, 10.115, 22.647], [9.2, 7.151, 20.073], [5.757, 3.39, 24.032], [0.31, 7.078, 18.771], [0.511, 7.348, 24.406], [9.264, 8.642, 24.034], [3.854, 10.347, 18.747], [2.261, 2.142, 22.447], [2.399, 6.1, 19.519], [4.01, 0.728, 22.932], [4.008, 5.976, 22.926], [9.3, 10.278, 19.892], [5.764, 7.388, 22.443], [2.435, 8.927, 19.0], [7.506, 2.095, 24.404], [1.696, 7.768, 20.382], [4.416, 9.879, 16.937], [2.209, 2.107, 20.35], [7.511, 7.345, 24.399], [0.51, 5.981, 22.93], [5.966, 7.545, 20.405], [0.506, 4.542, 24.459], [9.346, 1.683, 18.824], [4.413, 6.271, 20.777], [5.219, 9.004, 19.353], [4.009, 4.536, 24.454], [8.903, 5.74, 16.144], [9.263, 4.662, 19.483], [9.266, 2.144, 22.449], [2.261, 8.64, 24.032], [-0.025, 8.758, 20.603], [7.255, 3.447, 20.285], [7.505, 6.183, 20.775], [7.821, 0.936, 20.822], [7.509, 4.538, 24.455], [9.786, 4.91, 14.514], [9.263, 10.115, 22.646], [5.878, 6.41, 18.716], [5.55, 1.224, 18.622], [5.76, 4.862, 22.64], [0.758, 5.048, 19.111], [7.878, 8.688, 19.906], [4.012, 7.343, 24.399], [2.259, 7.392, 22.446], [9.271, 7.394, 22.446], [9.492, 1.348, 15.154], [7.509, 5.977, 22.928], [0.38, 6.142, 20.933], [2.257, 4.864, 22.644], [7.51, 0.726, 22.932], [4.013, 9.785, 24.457], [7.509, 9.787, 24.458], [0.513, 9.79, 24.462], [4.102, 5.277, 18.937], [6.44, 8.659, 17.146], [4.701, 1.66, 15.195], [0.726, 6.509, 13.703], [3.389, 10.002, 14.885], [1.574, 10.15, 16.131], [0.252, 4.924, 17.08], [0.241, 2.855, 13.961], [1.294, 2.772, 15.958], [0.742, 3.442, 20.315], [6.254, 2.281, 16.825], [5.663, 0.463, 12.863], [7.036, 2.139, 14.295], [7.583, 6.877, 11.139], [5.553, 3.818, 18.437], [7.779, 4.104, 16.964], [2.256, 9.81, 11.402], [10.084, 7.311, 15.567], [0.306, 1.109, 17.151], [7.29, 0.24, 16.03], [0.897, 8.316, 17.051]]}, "run_times": ["melt and quench of 2 cells with the learned potential PET-MAD, 64 runs (164 atoms): 2,233 to 5,214 s each on 4 vCPUs (AMD EPYC, Intel Xeon).", "r²SCAN relaxation in VASP, 128 runs (164 atoms): 1,324 to 6,794 s each on 16 vCPUs (AMD EPYC, Intel Xeon).", "HSE06 single point in VASP, 4 runs (164 atoms): 1,535 to 2,508 s each on 16 vCPUs (AMD EPYC)."]}